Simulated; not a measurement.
{"formula": "Pb2NbO2(SeO3)2Cl", "space_group": "P2_1", "property": "dielectric response", "method": {"name": "r²SCAN perturbation theory, at 0 K", "program": "dft", "known_error": "In our tests of r²SCAN on salts of Pb or Bi, without spin–orbit coupling, the static permittivity was typically 17% from the measured one and up to 68% (12 crystals), and no electronic permittivity under 10 was compared with a measurement."}, "notes": ["r²SCAN can greatly overstate the polar distortion of a salt of Pb or Bi, and the frequencies and the static permittivity may then be well off.", "The indices and the reflectance, at normal incidence, hold well below the gap and above the vibrations, and the polarisability is by Clausius and Mossotti's relation. A single permittivity is a mean over directions, and the single index and the reflectance follow from the mean electronic permittivity. The principal indices are listed lowest first, and the birefringence is their spread.", "Tensors have x along a and y in the plane of a and b, and a Born tensor is that of the atom at its site's listed position, with a row for each direction of the field. An element's sites are numbered in the structure's order.", "The listed frequencies are harmonic, at Γ and transverse, with each degenerate set given once. Stability away from Γ wasn't calculated.", "The static permittivity is for a cell that keeps its shape, so it leaves out any part from a piezoelectric strain.", "The remaining notes are on the crystal's structure and ground state.", "The gap in r²SCAN is typically 20 to 30% too narrow, by our tests."], "values": {"static_permittivity": 23.1, "electronic_permittivity": 4.23, "ionic_permittivity": 18.8, "refractive_index": 2.06, "principal_refractive_indices": [1.945, 2.077, 2.146], "birefringence": 0.201, "reflectance_below_the_gap": 0.12, "electronic_polarisability_Å3_per_formula_unit": 29.1, "static_permittivity_tensor": [[16.4, 0, 6.1], [0, 29.2, 0], [6.1, 0, 23.6]], "electronic_permittivity_tensor": [[3.84, 0, 0.17], [0, 4.61, 0], [0.17, 0, 4.26]], "born_charges_e": [{"site": "Pb1", "mean": 3.22, "tensor": [[3.18, -0.06, 0.13], [0.16, 3.72, -0.07], [0.02, -0.16, 2.75]]}, {"site": "Pb2", "mean": 3.61, "tensor": [[2.85, -0.08, 0.36], [-0.15, 3.61, 0.19], [0.16, 0.32, 4.36]]}, {"site": "Nb", "mean": 6.63, "tensor": [[5.74, -0.56, 0.22], [0.38, 7.7, 0.62], [0.97, -0.74, 6.46]]}, {"site": "Se1", "mean": 3.07, "tensor": [[2.73, 0.11, 1.4], [0.2, 3.93, 0.14], [1.2, 0.23, 2.54]]}, {"site": "Se2", "mean": 2.85, "tensor": [[1.63, -0.08, -0.43], [0, 3.59, 0.19], [-0.38, 0.35, 3.33]]}, {"site": "Cl", "mean": -1.61, "tensor": [[-1.14, 0.07, 0.09], [0.01, -2.05, 0.21], [0.14, 0.16, -1.63]]}, {"site": "O1", "mean": -1.97, "tensor": [[-2.54, 0.73, -0.67], [0.77, -1.77, -0.1], [-1.41, 0.19, -1.59]]}, {"site": "O2", "mean": -2.25, "tensor": [[-1.99, -0.71, -0.66], [-0.31, -3.35, -1.23], [-0.53, -0.69, -1.41]]}, {"site": "O3", "mean": -2.16, "tensor": [[-1.84, 1.25, -0.62], [0.7, -2.92, 0.88], [-0.47, 0.81, -1.74]]}, {"site": "O4", "mean": -2.04, "tensor": [[-1.37, -0.5, 0.5], [-0.64, -1.55, -0.09], [-0.13, 0.09, -3.21]]}, {"site": "O5", "mean": -2.23, "tensor": [[-1.34, -0.08, 0.94], [-0.17, -1.28, 0.36], [1.05, 0.33, -4.06]]}, {"site": "O6", "mean": -2.06, "tensor": [[-1.64, 0.26, -0.22], [0.81, -2.88, -0.49], [0.26, -0.5, -1.65]]}, {"site": "O7", "mean": -2.17, "tensor": [[-1.9, 0.1, -0.17], [-0.26, -2.47, 0.52], [0.32, 0.42, -2.14]]}, {"site": "O8", "mean": -2.89, "tensor": [[-2.39, 1.58, -0.88], [2.23, -4.27, 1.42], [-1.2, 1.23, -2.01]]}], "infrared_active_frequencies_cm-1": [36, 39, 45, 47, 52, 56, 56, 61, 64, 66, 73, 78, 86, 89, 93, 96, 97, 98, 108, 113, 114, 119, 120, 124, 125, 133, 140, 144, 149, 153, 156, 159, 167, 177, 185, 186, 196, 197, 207, 212, 226, 238, 245, 252, 266, 276, 285, 291, 298, 316, 336, 343, 361, 370, 376, 379, 400, 406, 419, 446, 446, 481, 485, 506, 536, 561, 619, 626, 643, 649, 690, 696, 710, 723, 767, 789, 799, 833, 838, 870, 909], "permittivity_that_each_adds": [0.11, 0.18, 0.02, 0.58, 0.95, 0.5, 0.3, 2.65, 0.08, 0.13, 1.15, 0.03, 0.62, 0.05, 0.7, 1.11, 0.7, 0.16, 0.06, 0.84, 0.09, 0.74, 0.08, 0.06, 0.23, 0.38, 0.01, 0.05, 0.41, 0.35, 0.0, 0.05, 0.16, 0.42, 1.01, 0.14, 0.18, 0.03, 0.58, 0.01, 0.04, 0.4, 0.05, 0.0, 0.16, 0.1, 0.17, 0.03, 0.0, 0.0, 0.13, 0.19, 0.03, 0.0, 0.01, 0.01, 0.03, 0.04, 0.01, 0.0, 0.02, 0.05, 0.3, 0.0, 0.0, 0.39, 0.02, 0.06, 0.11, 0.11, 0.23, 0.04, 0.05, 0.0, 0.07, 0.01, 0.04, 0.0, 0.01, 0.0, 0.03], "other_optical_frequencies_cm-1": [], "highest_polar_longitudinal_frequency_cm-1": 922}, "structure": {"cell": {"a": 8.656, "b": 5.429, "c": 10.803, "beta": 112.31}, "sites": [["Pb", "2a", 0.1837, 0, 0.202], ["Pb", "2a", 0.3122, 0.4523, 0.5213], ["Nb", "2a", 0.342, 0.4465, 0.9302], ["Se", "2a", 0.1142, 0.9479, 0.7932], ["Se", "2a", 0.483, 0.4443, 0.2715], ["Cl", "2a", 0.1421, 0.9306, 0.4523], ["O", "2a", 0.0918, 0.3998, 0.2654], ["O", "2a", 0.1262, 0.2184, 0.8807], ["O", "2a", 0.1759, 0.7344, 0.923], ["O", "2a", 0.3185, 0.3815, 0.1267], ["O", "2a", 0.3289, 0.505, 0.7648], ["O", "2a", 0.421, 0.6967, 0.3339], ["O", "2a", 0.4383, 0.2198, 0.3672], ["O", "2a", 0.4695, 0.1415, 0.9637]], "relaxed_in": "r²SCAN", "starting_structure": "a measured one from the Crystallography Open Database"}, "ground_state": {"method": "r²SCAN", "program": "dft", "energy_above_hull_meV_per_atom": 0, "magnetic_order": "none"}, "notes_on_the_results": {"notes": ["Of the 18.8 that the ions add to the mean permittivity, 2.65 comes from the vibration at 61 cm⁻¹ (kinetic energy 52% Pb, 18% O, 17% Se and 12% Nb). The lowest vibration that adds 0.1 or more is at 36 cm⁻¹ (79% Pb and 10% Se), and adds 0.11. The polar vibrations' mean frequency, weighted by what each adds and taken over inverse squares, is 83 cm⁻¹.", "The lowest optical vibration's kinetic energy is 79% Pb and 10% Se, and the highest one's 95% O."]}, "run_times": {"this_property": ["r²SCAN DFPT Γ-point phonons, permittivity and Born charges with their ground state (28 atoms, 36 k-points, further k-points of its own for the field's response): 2.9 min on 16 vCPUs (AMD EPYC)."]}}